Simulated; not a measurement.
{"formula": "PbPa2NpO8", "space_group": "I-4m2", "property": "refractive index and optical absorption", "method": {"name": "r²SCAN by independent particles, moved to HSE06's gap, without excitons, local fields, phonons or spin–orbit coupling", "program": "dft", "known_error": "We have no test on magnets, and in our tests on 54 other crystals with direct gaps over 1.2 eV, it missed the refractive index measured below the gap by 3% on average."}, "notes": ["Spin–orbit coupling, which is left out, splits a partly filled f shell, and may change the gap and this spectrum markedly.", "The onsets share the error of HSE06's gap. We have no test on such magnets, and in our tests on four magnetic dioxides of actinides HSE06 missed the measured gap by 0.3 eV on average.", "Coordinates of k are in the reciprocal axes of the conventional cell.", "The remaining notes are on the crystal's structure and ground state.", "Few compounds of Pa have been made, so a missing competing phase is likelier than usual.", "A partly filled 5f shell has several states in r²SCAN, and a calculation can end in one that is up to 0.1 eV per atom above the lowest, with another gap and another ranking of the magnetic orders.", "The ground state's moments on neptunium are the spins alone, without the orbital moments that spin–orbit coupling brings. The real moments on neptunium, and their order, may be quite different, or they may vanish.", "r²SCAN puts the filled 5f levels of neptunium too high and the empty ones too low, so the real gap may be much wider than r²SCAN's, as it was by 1.5 to 2 eV in our tests of three dioxides.", "r²SCAN can choose the wrong magnetic order, or give one to a crystal that really has none."], "caution": "The crystal's structure or ground state is in some doubt; see the notes after the results.", "structure": {"cell": {"a": 5.496, "c": 10.858}, "sites": [["Pb", "2a", 0, 0, 0], ["Pa", "2b", 0, 0, 0.5], ["Pa", "2c", 0, 0.5, 0.25], ["Np", "2d", 0, 0.5, 0.75], ["O", "16j", 0.2302, 0.2378, 0.3694]], "relaxed_in": "r²SCAN", "starting_structure": "a calculated one from the Alexandria database"}, "values": {"refractive_index_at_long_wavelengths": 2.36, "electronic_permittivity": 5.55, "refractive_index_at_589_nm": 2.49, "birefringence_at_long_wavelengths": 0.01, "birefringence_at_589_nm": 0.002, "abbe_number": null, "onset_of_direct_absorption_at_1_per_μm_eV": 2.61, "onset_above_band_gap_eV": 0.7, "onset_of_direct_absorption_at_10_per_μm_eV": 3.26, "direct_absorption_at_589_nm_per_μm": 0, "efficiency_of_an_ideal_solar_cell_0.5_μm_thick_by_direct_absorption_percent": 10.9}, "ground_state": {"method": "r²SCAN", "program": "dft", "energy_above_hull_meV_per_atom": 29, "magnetic_order": "ferromagnetic", "kind_of_order_is_decided_in_this_method": false}, "notes_on_the_results": {"notes": ["Every transition is moved up by 1.13 eV, which makes the least direct gap 2.11 eV, as in HSE06. The band gap in HSE06 is 1.91 eV, and without phonons nothing is absorbed between the two.", "The transition across r²SCAN's least direct gap, at the zone-boundary point k = (0.5, 0.5, 0.5), is weak: its Kane energy 2|p|²/m is 0.01 eV, as a mean over polarisations (0.00 across c and 0.03 along c). No transition at that point up to 3.0 eV higher has a mean Kane energy of 1 eV.", "Direct absorption that is under 1 per μm, but can still matter in a thick piece, begins at the least direct gap of 2.11 eV.", "Up to 9 eV, the mean ε₂, smoothed by 0.1 eV, has peaks of 1.8 at 3.5 eV, 5.9 at 5.7 eV and 5.9 at 7.9 eV.", "The mean index rises by 0.0836 from 656 to 486 nm, for an Abbe number of 17.8, which doesn't count, since the crystal absorbs at or near those wavelengths.", "Sunlight (AM1.5G) offers 16.7 mA/cm² above the band gap of 1.91 eV, of which a film 500 nm thick on a mirror, with no reflection at its front, absorbs 7.5 by direct transitions. With only the radiative loss of a perfect absorber with that gap, a film's efficiency would be 10.9%. That is as uncertain as the absorption near the edge.", "The shift exceeds the gap that it corrects, so the strength of the absorption near the edge is uncertain. Where that absorption is strong, the index is uncertain too, even at long wavelengths. In a magnet one shift for all transitions is crude, and those within an ion's own shell, which colour many such crystals, are missing. With Pb, Pa and Np, spin–orbit coupling could lower the edge by anything from almost nothing to about 1.2 eV, and no value from this spectrum is corrected for that. If p, d or f levels of Pb, Pa and Np form a band edge, spin–orbit coupling mixes them, which can brighten a weak or forbidden transition, though not one that parity forbids. r²SCAN misplaces the f levels of Pa and Np, so the transitions from or to them are unreliable.", "The remaining notes are on the crystal's structure and ground state.", "The magnetic order is undecided, since the lowest states are too close to rank with confidence.", "The gap depends on the order: in r²SCAN and on the same k-points, another state, with opposed spins and no net moment, has a gap that is 0.16 eV wider."]}, "run_times": {"this_property": ["HSE06 single point with band energies, 2 runs (12 atoms, 75 k-points, bands at 4 k-points, spin-polarised): 2.0 to 2.9 min each on 16 vCPUs (Intel Xeon).", "PBEsol+U single point, 2 runs (12 atoms, 16 k-points, spin-polarised): 12 to 13 s each on 4 vCPUs (Intel Xeon).", "PBEsol+U search for the lowest filling of the orbitals (12 atoms, 16 k-points, spin-polarised, light settings): 48 s on 4 vCPUs (Intel Xeon).", "r²SCAN single point with independent-particle optics, 2 runs (12 atoms, 256 k-points, spin-polarised): 2.1 min (1 k-point for the optics, 52 empty bands) and 13 min (72 empty bands, k·p interpolation between the k-points) on 4 vCPUs (Intel Xeon).", "Together these used 2.4 vCPU-hours."]}}